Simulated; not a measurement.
{"formula": "Pd8SbAs2", "space_group": "C2/m", "property": "orbital make-up of the electronic states", "method": {"name": "r²SCAN, with Löwdin's projections of the states", "program": "our DFT code", "known_error": "In our tests on 61 crystals, our DFT code and VASP agreed within 0.05 eV on a centre and 1 point on a share nine times in ten, but another choice of orbitals often changes a share by 10 to 60% of itself, and typically moves a centre by 0.1 eV, or by 0.3 for an early metal's d and 0.7 for a metal's p."}, "notes": ["Our DFT code projects the states on free atoms' orbitals, made orthogonal by Löwdin's method, and our own script averages over energy, so counts and shares are approximate.", "A shell's centre is the mean energy of the middle 80% of its filled states, over all its element's atoms, and its marks are the means around their 10% and 90% points. Its count includes its share of the bonds, so a formally empty shell has one too.", "Energies are from the Fermi level, and states are counted down to −12 eV, or −17 for Sb 5s, Sb 5p, As 4s and As 4p. A shell may have gaps between its marks, so its centre is a mean and needn't be a level. Weight in a distant band can pull a mark far out, and the centre too.", "Densities of states are of both spins, and are converged to about 5%, except beside narrow peaks and in dips. Those at the Fermi level are averaged over about 0.1 eV, so beside a steep edge they take in its tail.", "The rest of the states lies in shells that aren't named, such as most elements' outer s, or in no orbital, as between the atoms. Most metals' empty p shells aren't projected on, so their neighbours' counts and shares take in part of that weight.", "These states are calculated without spin–orbit coupling, which would split Sb 5p."], "structure": {"cell": {"a": 7.482, "b": 11.085, "c": 4.475, "beta": 106.46}, "sites": [["Pd", "4g", 0, 0.239, 0], ["Pd", "4i", 0.3738, 0, 0.1677], ["Pd", "8j", 0.1959, 0.128, 0.5954], ["Sb", "2a", 0, 0, 0], ["As", "4h", 0, 0.3236, 0.5]], "relaxed_in": "r²SCAN", "starting_structure": "a calculated one from the Alexandria database"}, "values": {"filled_shells": {"Pd 4d": {"electrons_per_atom": 9.3, "centre_eV": -3.04, "lower_mark_eV": -5.2, "upper_mark_eV": -1.4}, "Sb 5s": {"electrons_per_atom": 1.6, "centre_eV": -10.29, "lower_mark_eV": -10.9, "upper_mark_eV": -3.5}, "Sb 5p": {"electrons_per_atom": 3.3, "centre_eV": -4.3, "lower_mark_eV": -6.2, "upper_mark_eV": -0.7}, "As 4s": {"electrons_per_atom": 1.6, "centre_eV": -12.44, "lower_mark_eV": -13.1, "upper_mark_eV": -5.3}, "As 4p": {"electrons_per_atom": 3.4, "centre_eV": -5.1, "lower_mark_eV": -6.7, "upper_mark_eV": -1.0}}, "states_at_the_fermi_level_per_eV_per_atom": 0.36, "mean_states_per_eV_per_atom_in_ranges_from_the_fermi_level": {"−1.5 to 0 eV": 0.68, "−0.3 to 0 eV": 0.42, "0 to 0.3 eV": 0.34, "0 to 1.5 eV": 0.36}, "shares_at_the_fermi_level_percent": {"Pd 4d": 53, "As 4p": 19, "Sb 5p": 12, "As 4s": 3, "Sb 5s": 2, "the rest": 12}, "states_at_the_fermi_level_per_eV_per_atom_of_its_element": {"Pd 4d": 0.26, "Sb 5s": 0.065, "Sb 5p": 0.49, "As 4s": 0.062, "As 4p": 0.37}}, "ground_state": {"method": "r²SCAN", "program": "our DFT code", "energy_above_hull_meV_per_atom": 27, "magnetic_order": "none"}, "notes_on_the_results": {"notes": ["Within 1.5 eV of the Fermi level the density of states, per eV and atom and averaged over about 0.1 eV, is highest (1.37) at −1.30 eV. Within 1.5 eV of the Fermi level it is lowest (0.33) at +0.25 eV.", "The remaining notes are on the crystal's structure and ground state.", "Another structure of this formula, one from Alexandria in space group C2/m too but with its atoms arranged differently, lies 16 meV per atom below the crystal."]}, "run_times": {"this_property": ["Our DFT code, r²SCAN single point with density of states (11 atoms, 288 k-points, 1,815-point k-mesh for the density of states): 1.9 min on 16 vCPUs (Intel Xeon)."]}}